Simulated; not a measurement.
{"formula": "AgGe2TeSe2", "space_group": "Cmc2_1", "property": "band gap", "method": {"name": "HSE06, without phonons or spin–orbit coupling, but for the values that name the coupling", "program": "dft", "known_error": "In our tests HSE06 closed several narrow gaps, of up to 0.3 eV, and an optical one of 0.75 eV. A zero can also be false where the real crystal has a lower symmetry."}, "notes": ["The calculation keeps the crystal's symmetry, so it could miss a gap that needs orbitals or charges to order, or atoms to pair."], "caution": "The crystal's structure or ground state is in some doubt; see the notes after the results.", "structure": {"cell": {"a": 11.894, "b": 6.696, "c": 7.923}, "sites": [["Ag", "4a", 0, 0.2738, 0], ["Ge", "8b", 0.1672, 0.2388, 0.4829], ["Te", "4a", 0, 0.098, 0.6855], ["Se", "8b", 0.1811, 0.4394, 0.1336]], "relaxed_in": "r²SCAN+rVV10", "starting_structure": "a calculated one from the Alexandria database"}, "values": {"band_gap_eV": 0.0, "band_gap_with_spin_orbit_eV": 0.0}, "ground_state": {"method": "r²SCAN+rVV10", "program": "dft", "energy_above_hull_meV_per_atom": 113, "band_gap_eV": 0.0, "band_gap_with_spin_orbit_eV": 0.0, "magnetic_order": "none"}, "notes_on_the_results": {"notes": ["When HSE06 is made self-consistent with spin–orbit coupling, there is still no gap.", "The remaining notes are on the crystal's structure and ground state.", "The crystal's relaxation moved far from the starting structure."]}, "run_times": {"this_property": ["HSE06 single point with band energies (12 atoms, 48 k-points, bands at 10 k-points): 54 s on 16 vCPUs (AMD EPYC).", "HSE06 single point (12 atoms, 48 k-points): 28 s on 16 vCPUs (AMD EPYC).", "r²SCAN+SOC single point with band energies (12 atoms, 90 k-points, with a search for the band edges over many further k-points): 50 s on 16 vCPUs (AMD EPYC).", "HSE06+SOC single point with band energies (12 atoms, 48 k-points, bands at 5 k-points): 5.8 min on 32 vCPUs (AMD EPYC).", "r²SCAN single point (12 atoms, 36 k-points): 10 s on 4 vCPUs (AMD EPYC).", "r²SCAN single point (12 atoms, 300 k-points): 19 s on 16 vCPUs (Intel Xeon).", "r²SCAN single point with band energies (12 atoms, 144 k-points, bands at 140 k-points): 27 s on 16 vCPUs (AMD EPYC).", "Together these used 3.9 vCPU-hours."]}}